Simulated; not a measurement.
{"formula": "CrMoF6", "space_group": "R-3", "property": "magnetocrystalline anisotropy and orbital moments", "method": {"name": "r²SCAN with spin–orbit coupling, in the projected form, by second variation, without the spins' canting", "program": "dft", "known_error": "On insulators with first-row d³ or high-spin d⁵ ions in our tests, it missed the measured anisotropy by up to 0.35 meV per magnetic atom. On eight of those in the DFT code, second variation missed by up to 0.13 meV, which was half of that crystal's measured value, and gave the wrong sign for one with a tiny anisotropy. r²SCAN has no unique form for spins that can tilt. On 60 random magnets with small cells, in the DFT code but with older PAW data and coarser k-meshes, the spin–orbit part in its multicollinear form, which we trust less, differed from the projected form's by a median of 21%, and had the other sign for 6."}, "notes": ["In the calculated order, spins are opposed in all of the Cr–Mo pairs at 3.73 Å and in none of the Cr–Cr pairs at 5.07 Å. The real crystal's pattern can be another.", "With 4d and 5d ions we have set three insulators against measurements, whose sizes are uncertain by a factor of two or three. For SrRu₂O₆ and NaOsO₃ r²SCAN gave the measured easy axis, but a smaller size, by up to about five times, or fifteen with canting left out. For (NH₄)₂ReF₆, with rubidium standing in for its ammonium, it gave about twice the size that a powder's susceptibility suggests, and the other sign.", "The anisotropy is for 0 K, and includes the dipolar energy. We haven't tested the orbital moments against measurements.", "The remaining notes are on the crystal's structure and ground state.", "The gap in r²SCAN+U may be too narrow, but a U on Mo or W can also open a gap in a crystal that is really a metal.", "r²SCAN+U can choose the wrong magnetic order, or give one to a crystal that really has none."], "caution": "Some of these results are doubtful; see the notes after them.", "values": {"anisotropy_constant_MJ_per_m3": -0.27, "anisotropy_energy_meV_per_magnetic_atom": -0.087, "easy_plane_at_right_angles_to": "c", "direction_is_clear_of_the_known_error": false, "orbital_moments_μB": {"spins along c": {"Cr": -0.024, "Mo": -0.073}, "spins along a": {"Cr": -0.024, "Mo": -0.075}}}, "structure": {"cell": {"a": 5.067, "c": 13.883}, "sites": [["Cr", "3a", 0, 0, 0], ["Mo", "3b", 0, 0, 0.5], ["F", "18f", 0.0156, 0.3725, 0.7467]], "relaxed_in": "r²SCAN+U (U = 1 eV on Cr and 2.7 eV on Mo)", "starting_structure": "a calculated one from the Materials Project"}, "ground_state": {"method": "r²SCAN+U", "program": "dft", "energy_above_hull_meV_per_atom": 0, "magnetic_order": "ferrimagnetic"}, "notes_on_the_results": {"notes": ["Spin–orbit coupling is added to the collinear state by second variation. In r²SCAN the spin moments within atomic spheres are Cr 2.34, Mo −1.73 μB. This calculation leaves out the U, so its moments and gap differ from the ground state's. The magnetic atoms are taken to be those of Cr and Mo. Without spin–orbit coupling, and on a rough k-mesh, the gap is about 1.8 eV.", "The spins come out lying in the plane at right angles to c. Along c they cost 0.087 meV per magnetic atom more, so K = −0.271 MJ/m³. In our tests on insulators semilocal functionals have missed by as much as this K, so which direction is easiest is in some doubt.", "In meV per magnetic atom, the energy along a less that along c is made of −0.080 from spin–orbit coupling in second variation and −0.007 from the dipolar fields between the atoms (without a sample's shape). Half the change in each element's spin–orbit energy is Cr +0.002, Mo −0.084, F −0.001. That splits what two elements cause together equally between them, and would add up to the first part if second order were exact.", "Orbital moments are means over a site's atoms, projected on orthogonalised (Löwdin) atomic orbitals, in second variation, and positive where parallel to the atom's spin.", "The dipolar part is summed over the spin density of the run without spin–orbit coupling. It leaves out each atom's field on itself, taking an atom to be all the points that lie nearest to it. With touching spheres as the atoms, it would be −0.008 meV per magnetic atom, in place of −0.007.", "In its projected form, r²SCAN sees the spin density only along the direction that is being tested, so a tilt of the spins away from that direction has no exchange field. Symmetry lets the spins cant when they lie along some of these directions. The projected form leaves out the energy of that canting, which can exceed the whole anisotropy, and reverse its sign. Second variation in the multicollinear form, which includes canting but can also give an ion a false anisotropy, above all one of spin ½, would make the whole energy along a less that along c −0.284 meV per magnetic atom, in place of −0.087.", "The finest k-mesh has 784 points, with a smearing of 0.05 eV. The directions are compared by their free energies at that smearing. The PAW data and the cutoff, of 627 eV, are the defaults of the DFT code."]}, "run_times": {"this_property": ["r²SCAN single point (8 atoms, 98 k-points, spin-polarised): 13 s on 4 vCPUs (Intel Xeon).", "NumPy and SciPy, dipolar sum over the spin density: 6 s on 4 vCPUs (Intel Xeon).", "r²SCAN single point with force-theorem magnetic anisotropy, continued from the converged state, 3 runs (8 atoms, 98 k-points, spin-polarised): from 28 s to 1.7 min (784-point k-mesh for the non-self-consistent bands) on 4 vCPUs (Intel Xeon), summing to 3.5 min.", "Together these used 15 vCPU-minutes."]}}